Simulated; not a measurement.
{"formula": "Rb3CaV2F9", "space_group": "P-3m1", "property": "effective masses", "method": {"name": "r²SCAN+U without spin–orbit coupling or phonons, as the bare bands' conductivity masses, averaged over each edge's carriers at 300 K", "program": "The DFT code and BoltzTraP2 26.3.1"}, "notes": ["A carrier's mass is the harmonic mean over directions.", "The distance to the next band is the least at one k-point, among the states within 0.1 eV of the edge.", "The moments are held in their order, which a real crystal may have lost at 300 K. Another order, even of nearly the same energy, can halve or double a heavy mass.", "Values are capped at 50 mₑ. A heavier mass is only rough, and the interpolation's noise can make it far too light.", "These masses can depend strongly on the U, and with the same U two codes differed by a quarter in one of our tests. Real carriers in such a crystal may hop as small polarons, which are left out.", "The remaining notes are on the crystal's structure and ground state.", "In our tests on five chlorides and bromides, the gap in r²SCAN with a U was up to 1.5 eV too narrow. We have tested no fluoride, whose gap may be several eV too narrow.", "r²SCAN+U can choose the wrong magnetic order, or give one to a crystal that really has none."], "caution": "Some of these results are doubtful; see the notes after them.", "structure": {"cell": {"a": 6.034, "c": 7.403}, "sites": [["Rb", "1a", 0, 0, 0], ["Rb", "2d", "1/3", "2/3", 0.3269], ["Ca", "1b", 0, 0, 0.5], ["V", "2d", "1/3", "2/3", 0.8396], ["F", "3e", 0.5, 0, 0], ["F", "6i", 0.1724, 0.8276, 0.6755]], "relaxed_in": "r²SCAN+U (U = 1 eV on V)", "starting_structure": "a calculated one from the Alexandria database"}, "values": {"electron_mass_mₑ": 0.5, "electron_density_of_states_mass_mₑ": 0.49, "effective_density_of_conduction_states_at_300_K_per_cm3": 8.7e+18, "conduction_bottom_at": "Γ", "distance_to_the_next_conduction_band_of_its_spin_eV": 0.97, "hole_mass_mₑ": 39, "hole_masses_by_direction_mₑ": {"in the ab plane": 26, "along c": "over 50"}, "hole_density_of_states_mass_mₑ": "over 50", "valence_top_at": "L", "distance_to_the_next_valence_band_of_its_spin_eV": 0.0}, "ground_state": {"method": "r²SCAN+U", "program": "dft", "energy_above_hull_meV_per_atom": 1, "magnetic_order": "antiferromagnetic"}, "notes_on_the_results": {"notes": ["Holes, whose edge lies at L: 26.4 mₑ in the ab plane and 740 along c, with a harmonic mean of 39.0. Their density-of-states mass, with all bands and valleys, is 51 mₑ. Two bands of one spin meet at the edge, to within 5 meV."], "on_the_method": {"known_error": "We have no test on magnets or on bands as narrow as its holes', whose masses depend strongly on the functional and the U, and whose real carriers often hop as small polarons."}}, "run_times": {"this_property": ["r²SCAN+U single point with band energies, 5 runs (15 atoms, 144 k-points, spin-polarised): from 14 s (bands at 58 k-points) to 74 s (bands at 320 k-points) on 16 vCPUs, summing to 3.4 min.", "BoltzTraP2, band interpolation and Boltzmann transport (15 atoms, 8 bands, 181 irreducible k-points): 5 s on 4 vCPUs (AMD EPYC).", "Together these used 54 vCPU-minutes."]}}